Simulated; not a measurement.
{"formula": "La2ZnFeO6", "space_group": "R-3", "property": "phonon spectrum", "method": {"name": "harmonic phonons by finite displacements in r²SCAN+U", "program": "The DFT code for the forces and phonopy 4.13 for the interpolation, with our own scripts for the force constants and sums", "known_error": "In our tests on crystals that r²SCAN makes magnetic metals, the highest optical frequency at Γ, without any longitudinal shift, was typically 4% from the measured one and at worst 19% (12 crystals), but it gave a stable ferromagnet (hcp Co) a large imaginary mode in two programs."}, "notes": ["The force constants are from frozen waves at 4 distinct wavevectors, on a superlattice that is at least 10 Å across. The softest waves were calculated again with more k-points.", "The electrons are smeared by 0.15 eV, which weakens any anomaly that comes from the Fermi surface.", "The sums over the modes are given whether or not the crystal survives to each temperature, and leave out anharmonicity, thermal expansion, the electrons' part and the spins' part.", "The k-points can move a metal's low modes far: in our tests a denser mesh raised one by half in one metal, and made a large imaginary one real in another.", "An instability that the Fermi surface causes between the calculated wavevectors could be missed, as could a weak one to a uniform strain.", "The Debye temperature is that of a Debye spectrum with the same mean frequency, and can lie far from the usual one, which rests on the sound waves.", "The dispersion's lines are in the reciprocal axes of the conventional cell, and run from Γ up to the wave that doubles the primitive cell. A point with * is interpolated, which is least sure for the lowest branches, and can make a real mode imaginary.", "Wavevectors q are in the reciprocal axes of the conventional cell.", "The remaining notes are on the crystal's structure and ground state.", "r²SCAN+U can choose the wrong magnetic order, or give one to a crystal that really has none."], "caution": "Some of these results are doubtful; see the notes after them.", "values": {"has_imaginary_modes": false, "highest_frequency_cm-1": 627, "optical_frequencies_at_gamma_cm-1": [25, 25, 109, 111, 151, 151, 153, 153, 219, 219, 231, 232, 232, 267, 267, 279, 333, 350, 350, 358, 380, 417, 417, 535, 571, 571, 627], "frequencies_at_zone_boundary_cm-1": {"q = (0, 1/2, 1)": [42, 75, 80, 95, 112, 114, 139, 154, 159, 188, 196, 213, 245, 246, 246, 267, 281, 293, 302, 323, 336, 350, 363, 382, 464, 479, 538, 552, 554, 561], "q = (1/2, 0, 1/2)": [70, 75, 91, 93, 99, 112, 131, 138, 145, 164, 207, 217, 226, 241, 244, 266, 288, 315, 328, 349, 363, 368, 393, 456, 461, 475, 482, 500, 543, 612], "q = (0, 0, 3/2)": [77, 77, 94, 94, 104, 105, 172, 172, 184, 184, 210, 225, 225, 241, 263, 290, 290, 318, 356, 356, 373, 373, 375, 422, 481, 481, 482, 485, 485, 601]}, "dispersion_cm-1": {"(ζ, 0, 0)": {"ζ = 0": [0, 0, 0, 25, 25, 109, 111, 151, 151, 153, 153, 219, 219, 231, 232, 232, 267, 267, 279, 333, 350, 350, 358, 380, 417, 417, 535, 571, 571, 627], "ζ = 3/4*": [72, 78, 94, 99, 107, 115, 150, 157, 168, 175, 190, 217, 224, 241, 264, 273, 287, 322, 338, 344, 355, 357, 387, 404, 448, 462, 484, 491, 574, 600], "ζ = 3/2": [42, 75, 80, 95, 112, 114, 139, 154, 159, 188, 196, 213, 245, 246, 246, 267, 281, 293, 302, 323, 336, 350, 363, 382, 464, 479, 538, 552, 554, 561]}, "(ζ, ζ, 0)": {"ζ = 0": [0, 0, 0, 25, 25, 109, 111, 151, 151, 153, 153, 219, 219, 231, 232, 232, 267, 267, 279, 333, 350, 350, 358, 380, 417, 417, 535, 571, 571, 627], "ζ = 1/3*": [62, 80, 82, 93, 110, 117, 132, 155, 170, 181, 199, 207, 224, 241, 268, 279, 282, 297, 329, 338, 345, 354, 370, 406, 459, 476, 507, 513, 567, 597], "ζ = 1/2": [42, 75, 80, 95, 112, 114, 139, 154, 159, 188, 196, 213, 245, 246, 246, 267, 281, 293, 302, 323, 336, 350, 363, 382, 464, 479, 538, 552, 554, 561]}, "(0, 0, ζ)": {"ζ = 0": [0, 0, 0, 25, 25, 109, 111, 151, 151, 153, 153, 219, 219, 231, 232, 232, 267, 267, 279, 333, 350, 350, 358, 380, 417, 417, 535, 571, 571, 627], "ζ = 3/4*": [50, 50, 81, 81, 97, 103, 146, 163, 163, 164, 164, 223, 223, 225, 274, 274, 286, 321, 321, 336, 360, 360, 366, 402, 405, 405, 503, 556, 556, 614], "ζ = 3/2": [77, 77, 94, 94, 104, 105, 172, 172, 184, 184, 210, 225, 225, 241, 263, 290, 290, 318, 356, 356, 373, 373, 375, 422, 481, 481, 482, 485, 485, 601]}}, "density_of_states": {"bin_width_cm-1": 40, "percent_of_modes": [0, 7, 13, 8, 8, 9, 9, 7, 11, 7, 3, 6, 3, 4, 4, 2]}, "mean_frequency_cm-1": 279, "mean_frequency_by_element_cm-1": {"La": 117, "Zn": 209, "Fe": 296, "O": 343}, "debye_temperature_of_the_mean_frequency_K": 536, "widest_gap_cm-1": 0, "zero_point_energy_meV_per_atom": 52.0, "vibrational_free_energy_meV_per_atom": {"50 K": 52, "100 K": 49, "200 K": 37, "298 K": 16, "600 K": -86, "1000 K": -280}, "vibrational_entropy_J_per_K_mol_atoms": {"50 K": 2.0, "100 K": 6.8, "200 K": 16.5, "298 K": 24.2, "600 K": 40.0, "1000 K": 52.4}, "isochoric_heat_capacity_J_per_K_mol_atoms": {"50 K": 4.2, "100 K": 10.1, "200 K": 17.7, "298 K": 20.9, "600 K": 23.8, "1000 K": 24.5}, "isochoric_specific_heat_at_298_K_J_per_g_K": 0.423, "mean_on_site_force_constant_N_per_m": {"La": 144, "Zn": 184, "Fe": 331, "O": 131}, "rms_displacement_along_one_axis_at_298_K_Å": {"La": 0.082, "Zn": 0.068, "Fe": 0.063, "O": 0.112}, "rms_displacement_along_one_axis_at_0_K_Å": {"La": 0.035, "Zn": 0.038, "Fe": 0.036, "O": 0.064}, "rms_displacement_by_axis_at_298_K_Å": {"La": {"c": 0.085, "perpendicular to c": 0.081}, "Zn": {"c": 0.069, "perpendicular to c": 0.068}, "Fe": {"c": 0.063, "perpendicular to c": 0.063}, "O": {"c": 0.123, "perpendicular to c": 0.106}}}, "structure": {"cell": {"a": 5.579, "c": 13.341}, "sites": [["La", "6c", 0, 0, 0.2502], ["Zn", "3a", 0, 0, 0], ["Fe", "3b", 0, 0, 0.5], ["O", "18f", 0.0097, 0.4394, 0.2489]], "relaxed_in": "r²SCAN+U (U = 2.5 eV on Fe)", "starting_structure": "a calculated one from the Materials Project"}, "ground_state": {"method": "r²SCAN+U", "program": "dft", "energy_above_hull_meV_per_atom": 24, "magnetic_order": "ferromagnetic"}, "notes_on_the_results": {"notes": ["The zone's boundary is listed only where a wave doubles the cell. The softest mode there has 51% of its kinetic energy on La and 49% on O. O moves furthest.", "The spectrum has no gap wider than 6 cm⁻¹.", "It's calculated as a metal, without LO–TO splitting, so if the real crystal has a gap, the top of each band of modes may be too low.", "The forces are those of its calculated ferromagnetic order at 0 K.", "The remaining notes are on the crystal's structure and ground state.", "The Fe ions lie on a symmetry axis and, by a rough count from the net moment, may have their d level partly filled, and no run started from a Jahn–Teller distortion that alternates from ion to ion. So r²SCAN+U could have missed a gap that needs such a distortion, or an order of the orbitals or charges.", "The crystal comes out as a metal with its U, which suits insulators: a U favours moments, and an order of charges or orbitals that would open a gap can be missed."]}, "run_times": {"this_property": ["r²SCAN+U single point, 70 runs (spin-polarised): from 12 s (10 atoms, 8×8×8 k-mesh) to 3.3 min (20 atoms, 648 k-points) on 16 vCPUs, summing to 1.9 h.", "phonopy, phonon spectrum and thermal properties from given force constants (10 atoms): 1 s on 4 vCPUs (AMD EPYC).", "phonopy, phonon density of states from given force constants (10 atoms): 2 s on 4 vCPUs (AMD EPYC).", "phonopy, phonon dispersion from given force constants (10 atoms): 2 s on 4 vCPUs (AMD EPYC).", "Together these used 30 vCPU-hours."]}}